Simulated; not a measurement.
{"formula": "La2CdSi2", "space_group": "P4/mbm", "property": "relaxed structure and formation energy", "method": {"name": "r²SCAN", "program": "dft", "known_error": "On alloys and other crystals with few anions or none in our tests, it missed measured formation enthalpies by 0.05 eV per atom and volumes by 1.5% on average. Its competing phases and elements may have used any of our builds. Put on one zero, their energies agreed within 0.13 meV per atom in nine of ten, but about one magnetic run in fifty ended in another state."}, "notes": ["A learned potential took the relaxation's first steps, and DFT finished it. No distortion of lower symmetry was looked for, except any that an order of spins or orbitals brings, so the crystal may be unstable against one.", "The hull is built from a list of measured and predicted phases of these elements, in the same method. Most of those were relaxed by a learned potential and then loosely by DFT, which in a few left the potential's cell as it was.", "The states at the Fermi level are averaged over about 0.1 eV.", "The formation energy is relative to double hcp La, hcp Cd and diamond Si.", "Our list of phases has no other structure of this formula, so none was compared."], "values": {"formation_energy_eV_per_atom": -0.702, "energy_above_hull_meV_per_atom": 0, "cohesive_energy_eV_per_atom": 4.36, "band_gap_eV": 0.0, "states_at_fermi_level_per_eV_per_atom": 0.42, "unenhanced_sommerfeld_coefficient_mJ_per_K2_per_mol_of_atoms": 0.98, "density_g_per_cm3": 5.85, "volume_Å3_per_atom": 25.36, "magnetic_order": "none", "dimensions_of_bonding": 3, "is_polar": false, "nearest_neighbours_Å": {"Si–Si": 2.38, "Cd–Si": 3.05, "La–Si": 3.14}, "neighbours": {"La": "6 Si (2 at 3.14 and 4 at 3.18 Å), 4 Cd at 3.55 Å and 5 La (1 at 3.85 and 4 at 3.91 Å)", "Cd": "4 Si at 3.05 Å and 8 La at 3.55 Å", "Si": "1 Si at 2.38 Å, 2 Cd at 3.05 Å and 6 La (2 at 3.14 and 4 at 3.18 Å)"}, "lowest_mixture_of_other_formulas": [{"formula": "LaCdSi", "space_group": "Imma", "share_of_atoms": 0.6, "formation_energy_eV_per_atom": -0.626, "structure_is_by_analogy": true}, {"formula": "LaSi", "space_group": "Cmcm", "share_of_atoms": 0.4, "formation_energy_eV_per_atom": -0.809, "structure_is_from": "the Materials Project"}], "energy_above_that_mixture_meV_per_atom": -3}, "structure": {"cell": {"a": 7.542, "c": 4.459}, "sites": [["La", "4g", 0.1807, 0.6807, 0], ["Cd", "2b", 0, 0, 0.5], ["Si", "4h", 0.3885, 0.8885, 0.5]], "relaxed_in": "r²SCAN", "before_relaxation": {"source": "a calculated one from the Alexandria database", "space_group": "P4/mbm", "cell": {"a": 7.552, "c": 4.426}, "sites": [["La", "4g", 0.1806, 0.6806, 0], ["Cd", "2b", 0, 0, 0.5], ["Si", "4h", 0.3878, 0.8878, 0.5]]}}, "notes_on_the_results": {"notes": ["The relaxed crystal is itself among the listed phases, one from Alexandria.", "No lower state came from starting with parallel spins."]}, "run_times": {"relaxation_and_ground_state": ["The learned potential PET-MAD, first guess at the structure, which DFT may not use (10 atoms): 12 s on 4 vCPUs (AMD EPYC).", "r²SCAN single point, 5 runs (10 atoms): from 13 s (128 k-points, light settings) to 21 s (350 k-points) on 4 vCPUs (Intel Xeon), summing to 84 s.", "r²SCAN relaxation (10 atoms, 160 k-points, 6 steps): 12 s on 16 vCPUs (Intel Xeon).", "r²SCAN single point with band energies (10 atoms, 180 k-points, bands at 108 k-points): 15 s on 16 vCPUs (Intel Xeon).", "Together these used 14 vCPU-minutes."]}}